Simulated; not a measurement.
{"formula": "Sm3BeCrS7", "space_group": "P6_3", "property": "lattice thermal conductivity", "of": {"temperature_K": 300}, "method": {"name": "the phonons' Boltzmann equation with three-phonon, four-phonon and isotope scattering but none by spins, and wave-like tunnelling between branches, on forces from r²SCAN", "program": "Our DFT code, phono3py 4.13 and FourPhonon 1.3, with our own scripts for the force constants", "known_error": "In our test of r²SCAN near 300 K on 44 crystals that are bonded in three dimensions, it lay typically 13% above single crystals' measured values and 50% above polycrystals', and one in ten was off by a factor of 2. None of those was a metal or a magnet, or held hydrogen."}, "notes": ["The crystal is taken as perfectly ordered, and any mixing of its elements on one kind of site, as in a solid solution, would usually lower the conductivity, and greatly if their masses differ widely.", "The conductivity is a mean over directions, for the perfect lattice as it is at 0 K, whether or not that survives to this temperature.", "The force constants were fitted to the forces in 58 randomly displaced supercells, with Born charges found by perturbation theory in our DFT code with PBEsol+U, on the crystal as relaxed in that, with a U of 2.8 eV on Cr.", "The forces are those of the antiferromagnetic state that was calculated, at 0 K. Heat that the spins carry is left out, and so is their scattering of phonons. That scattering would lower the lattice's part, above all where the spins are disordered. In our test at 300 K, MnF₂, MnO and MnTe, and NiO and Fe₂O₃ with a U, came out at 0.7 to 1.4 times their measured conductivities, but Cr₂O₃ at 3.4 times.", "The strongest bonds set the cubic forces' share, which says little of a loosely held atom.", "The carriers' medians are weighted by the heat that each mode carries, and that of the free path needn't be the product of the other two. These medians follow whichever modes still carry the heat, so more scattering can raise them.", "The carriers' speed along a direction is only its part that way, and the figures that name no direction are of the mean.", "Branches are counted from the lowest at each wavevector.", "The phonons' mesh has 225 wavevectors, and a listed mode's share of the heat is that of all its equivalent wavevectors together. The modes nearest Γ also stand for the longer waves that the mesh misses, so their shares, and those of the lowest frequencies, depend on the mesh.", "Tunnelling between branches is in the conductivity, and is left out of the shares of the heat and of the medians.", "The 4f levels of Sm, which scatter phonons and hold heat in a real crystal, are left out.", "An element's sites are numbered in the order in which the structure lists them.", "The heat capacity and the diffusivity too are the vibrations' alone.", "Wavevectors q are in the reciprocal axes of the conventional cell.", "Our tests of these vibrations against measurement had no crystal with a partly filled 4f shell in the core.", "The remaining notes are on the crystal's structure and ground state.", "Sm is calculated as trivalent, with its 4f electrons held in the core, so their moment and levels are left out. Its PAW file is pslibrary's, regenerated with an added f projector that was set by agreement with VASP.", "Sm's empty 4f level may really lie below the conduction band, and narrow the gap.", "r²SCAN can choose the wrong magnetic order, or give one to a crystal that really has none."], "caution": "The crystal's structure or ground state is in some doubt; see the notes after the results.", "values": {"conductivity_W_per_m_K": 2.5, "conductivity_by_axis_W_per_m_K": {"a": 1.8, "b": 1.8, "c": 3.9}, "isotopically_pure_conductivity_W_per_m_K": 2.5, "conductivity_in_100_nm_grains_W_per_m_K": 1.6, "conductivity_by_axis_within_one_100_nm_grain_W_per_m_K": {"a": 1.2, "b": 1.2, "c": 2.5}, "frequency_below_which_heat_is_carried_in_100_nm_grains_cm-1": {"50%": 48, "90%": 175}, "percent_of_heat_by_the_lowest_three_branches_in_100_nm_grains": 61, "lattice_thermal_diffusivity_mm2_per_s": 1.4, "isochoric_heat_capacity_MJ_per_m3_K": 1.78, "heat_carriers": {"median_free_path_nm": 49, "median_speed_km_per_s": 2.4, "median_lifetime_ps": 16, "percent_of_heat_capacity_that_carries_half_the_heat": 0.43}, "heat_carriers_along_the_best_direction": {"median_speed_km_per_s": 2.1, "median_lifetime_ps": 15, "percent_of_heat_capacity_that_carries_half_the_heat": 0.43}, "heat_carriers_along_the_worst_direction": {"median_speed_km_per_s": 1.7, "median_lifetime_ps": 20, "percent_of_heat_capacity_that_carries_half_the_heat": 0.21}, "frequency_below_which_heat_is_carried_cm-1": {"50%": 38, "90%": 151}, "percent_of_heat_by_frequency_cm-1": {"0 to 40": 51, "40 to 60": 24, "60 to 80": 5, "80 to 100": 3, "100 to 120": 4, "120 to 140": 3, "140 to 160": 3, "160 to 180": 2, "180 to 200": 2, "over 200": 4}, "percent_of_heat_by_branch": {"1": 25, "2": 24, "3": 26, "4": 1, "5": 1, "6": 1, "7 to 72": 22}, "modes_that_carry_the_most_heat": [{"branch": 3, "at": "q = (0, 0, 1/9)", "equivalent_wavevectors": 2, "frequency_cm-1": 29, "speed_km_per_s": 4.7, "lifetime_ps": 100, "percent_of_heat": 11.1}, {"branch": 3, "at": "q = (1/5, 0, 1/9)", "equivalent_wavevectors": 12, "frequency_cm-1": 46, "speed_km_per_s": 3.8, "lifetime_ps": 16, "percent_of_heat": 6.8}, {"branch": 1, "at": "q = (1/5, 0, 1/9)", "equivalent_wavevectors": 12, "frequency_cm-1": 26, "speed_km_per_s": 2.4, "lifetime_ps": 37, "percent_of_heat": 6.4}, {"branch": 1, "at": "q = (1/5, 0, 0)", "equivalent_wavevectors": 6, "frequency_cm-1": 22, "speed_km_per_s": 2.6, "lifetime_ps": 46, "percent_of_heat": 5.8}, {"branch": 2, "at": "q = (1/5, 0, 1/9)", "equivalent_wavevectors": 12, "frequency_cm-1": 28, "speed_km_per_s": 2.6, "lifetime_ps": 27, "percent_of_heat": 5.5}, {"branch": 3, "at": "q = (1/5, 0, 0)", "equivalent_wavevectors": 6, "frequency_cm-1": 36, "speed_km_per_s": 3.8, "lifetime_ps": 20, "percent_of_heat": 5.3}, {"branch": 2, "at": "q = (1/5, 0, 0)", "equivalent_wavevectors": 6, "frequency_cm-1": 23, "speed_km_per_s": 2.8, "lifetime_ps": 35, "percent_of_heat": 5.3}, {"branch": 1, "at": "q = (1/5, 0, 2/9)", "equivalent_wavevectors": 12, "frequency_cm-1": 38, "speed_km_per_s": 2.4, "lifetime_ps": 17, "percent_of_heat": 2.3}], "heat_capacity_weighted_anharmonic_linewidth_percent_of_frequency": 1.5, "cubic_forces_at_classical_thermal_displacements_percent_of_harmonic": 17, "four_phonon_percent_of_heat_carrying_phonons_scattering": 4, "tunnelling_percent_of_conductivity": 9}, "structure": {"cell": {"a": 9.753, "c": 6.05}, "sites": [["Sm", "6c", 0.1538, 0.3934, 0], ["Be", "2b", "1/3", "2/3", 0.413], ["Cr", "2a", 0, 0, 0.322], ["S", "2b", "1/3", "2/3", 0.7608], ["S", "6c", 0.0906, 0.223, 0.5779], ["S", "6c", 0.1032, 0.58, 0.2832]], "relaxed_in": "r²SCAN", "starting_structure": "a calculated one from the Materials Project"}, "ground_state": {"method": "r²SCAN", "program": "our DFT code", "energy_above_hull_meV_per_atom": 34, "magnetic_order_without_4f_moments": "antiferromagnetic"}, "notes_on_the_results": {"notes": ["The conductivity would be 4% higher without four-phonon scattering, and unchanged in the relaxation-time approximation.", "Our own correction for the longest sound waves, which phono3py's mesh samples poorly, gives 17% of the conductivity.", "The grains' walls are taken to scatter every phonon. The conductivity in grains includes 0.22 W/(m K) of tunnelling, which was calculated again with the walls' scattering added to the modes' widths. The values by axis within one grain include tunnelling.", "Tunnelling isn't calculated again for the mean values without four-phonon scattering and with one isotope of each element, but is held at 0.22 W/(m K).", "By the fitted force constants, the lowest optical mode at Γ is 55 cm⁻¹, moving the atoms mostly perpendicular to c, with 86% of its kinetic energy on Sm and 13% on S; and the lowest mode of the waves that double the cell, at M, is 44 cm⁻¹, moving the atoms mostly perpendicular to c, with 79% of its kinetic energy on Sm and 20% on S (12% on S3). A mode can be low because its atoms are heavy, so these shares needn't show which atom is held most loosely.", "A separate calculation of its harmonic spectrum, by frozen waves, found no imaginary mode at its own wavevectors.", "The remaining notes are on the crystal's structure and ground state.", "Without a U, the gap in r²SCAN of a compound with moments on an open d shell can be several times too narrow."]}, "run_times": {"this_property": ["Drawing of randomly displaced supercells: 2 s on 4 vCPUs (AMD EPYC).", "Our DFT code, r²SCAN single point, 62 runs (spin-polarised): from 17 s (72 atoms, 3 k-points) to 2.3 min (120 atoms, 12 k-points) on 16 vCPUs (AMD EPYC), summing to 39 min.", "Our DFT code, PBEsol+U single point (24 atoms, 36 k-points, spin-polarised): 59 s on 4 vCPUs (AMD EPYC).", "Our DFT code, PBEsol+U single point (24 atoms, 96 k-points, spin-polarised): 25 s on 16 vCPUs (AMD EPYC).", "Our DFT code, PBEsol+U relaxation (24 atoms, 36 k-points, spin-polarised, 7 steps): 95 s on 16 vCPUs (AMD EPYC).", "Our DFT code, PBEsol+U single point with band energies, 3 runs (24 atoms, 96 k-points, spin-polarised): from 32 s (bands at 9 k-points) to 61 s (bands at 59 k-points) on 16 vCPUs (AMD EPYC), summing to 2.1 min.", "Our DFT code, PBEsol+U DFPT permittivity and Born charges with their ground state (24 atoms, 80 k-points, 288-point k-mesh for the field's response in a reduced basis, spin-polarised): 15 min on 32 vCPUs (AMD EPYC).", "phono3py and FourPhonon, phonon Boltzmann transport with three-phonon scattering and randomly sampled four-phonon processes, after a fit of force constants to given forces (24 atoms, 225 three-phonon q-points): 2.6 min on 16 vCPUs (AMD EPYC).", "Together these used 20 vCPU-hours."]}}